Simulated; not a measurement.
{"formula": "Sr3FeSn2O9", "space_group": "P-3m1", "property": "Mössbauer parameters", "of": {"nucleus": "119Sn"}, "method": {"name": "r²SCAN", "program": "dft", "known_error": "In our tests its isomer shifts missed 27 measured ones by 0.12 mm/s on average, and its splittings were typically a quarter off, and too large for tin(II)."}, "notes": ["The parameters are for atoms at rest. Velocities are for the γ ray of 23.87 keV. They are calculated without the U, on the structure and in the magnetic order that r²SCAN+U gave. The splitting has the sign of eQVzz, for the excited level's tabulated quadrupole moment Q of −132 mb (Stone, IAEA, INDC(NDS)-0833, 2021).", "The hyperfine field rests on the calculated magnetic order, leaves out its orbital and dipolar parts, and isn't given as a value. At Sb in Pd₂MnSb it was 15% too large (Phys. Rev. C 13, OSTI 7362589).", "The isomer shift is against CaSnO₃ or SnO₂, from the density at the nucleus by a straight line that is fitted to the measured shifts of 27 sites. How well it ranks similar crystals hasn't been tested.", "Spin–orbit coupling is left out, which can move the gradients at and beside Sn. In our tests it moved some heavy elements' by next to nothing, and Bi's in Bi₂Se₃ by over half.", "The gradients are those of the magnetic state, whose order, uneven filling of the orbitals or slight distortion can give a site a gradient or an asymmetry that the structure's symmetry forbids.", "The remaining notes are on the crystal's structure and ground state.", "r²SCAN+U can choose the wrong magnetic order, or give one to a crystal that really has none."], "caution": "The crystal's structure or ground state is in some doubt; see the notes after the results.", "values": {"sites": {"Sn": {"isomer_shift_mm_per_s": 0.05, "quadrupole_splitting_mm_per_s": 0.11, "Vzz_1e21_V_per_m2": -1.37, "asymmetry": 0, "Vzz_axis": "along c", "contact_hyperfine_field_T": null}}}, "structure": {"cell": {"a": 5.646, "c": 6.941}, "sites": [["Sr", "1a", 0, 0, 0], ["Sr", "2d", "1/3", "2/3", 0.3413], ["Fe", "1b", 0, 0, 0.5], ["Sn", "2d", "1/3", "2/3", 0.8294], ["O", "3e", 0.5, 0, 0], ["O", "6i", 0.163, 0.837, 0.6599]], "relaxed_in": "r²SCAN+U (U = 2.5 eV on Fe)", "starting_structure": "a calculated one from the Alexandria database"}, "ground_state": {"method": "r²SCAN+U", "program": "dft", "energy_above_hull_meV_per_atom": 58, "magnetic_order": "ferromagnetic", "kind_of_order_is_decided_in_this_method": false}, "notes_on_the_results": {"notes": ["At Sn the calculation gives a contact hyperfine field of +44.8 T, counted as positive along the crystal's net spin moment.", "By Löwdin's projections, Sn's valence shell holds 0.72 s and 1.52 p electrons, of which the p orbital along the axis of Vzz holds 0.51 electrons, and the two across it 0.51 each on average. These counts move charge from anions to cations, so they compare only between sites with like neighbours, and to about 0.03 electron. In our tests an imbalance of under 0.2 electron followed the gradient poorly. In a few test crystals an s electron was worth about +3.6 mm/s of shift, and a p electron −0.4.", "The remaining notes are on the crystal's structure and ground state.", "The magnetic order is undecided, since the lowest states are too close to rank with confidence.", "The Fe ions lie on a symmetry axis and, by a rough count from the net moment, may have their d level partly filled, and no run started from a Jahn–Teller distortion that alternates from ion to ion. So r²SCAN+U could have missed a gap that needs such a distortion, or an order of the orbitals or charges.", "The electrons with a U may settle in several states, and this is the lowest that a search found in this cell.", "The ground state's Fermi level lies about 0.5 eV below a gap of about 1.6 eV, with 1 hole between them for every 15 atoms.", "The crystal comes out as a metal with its U, which suits insulators: a U favours moments, and an order of charges or orbitals that would open a gap can be missed."]}, "run_times": {"this_property": ["r²SCAN single point (15 atoms, 4×4×4 k-mesh, spin-polarised): 17 s on 4 vCPUs (AMD EPYC).", "r²SCAN single point, 2 runs (15 atoms, 525 k-points, spin-polarised): 21 to 27 s each on 16 vCPUs (AMD EPYC).", "r²SCAN single point with electric field gradients, 2 runs (15 atoms, spin-polarised): 30 s (525 k-points) and 37 s (972 k-points) on 16 vCPUs (AMD EPYC).", "Together these used 32 vCPU-minutes."]}}